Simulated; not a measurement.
{"formula": "Al", "space_group": "Fm-3m", "property": "dilute substitutional solute", "of": {"solute": "Au"}, "method": {"name": "r²SCAN supercell, relaxed in a fixed cell and corrected for its strain", "program": "dft", "known_error": "In pure non-magnetic metals, plain r²SCAN missed 22 measured heats of solution by 0.13 eV on average and up to 0.5, 32 changes of volume by 0.6 Å³ and up to 3.8, with transition metals' the worst, and 18 bindings with a vacancy by 0.07 eV and up to 0.2, and all three heats at saturation were 0.3 to 0.7 eV too high."}, "notes": ["One atom of Au took the place of one of Al in a supercell of 48 atoms that repeats every 9.8 Å, and the atoms were relaxed in the fixed cell.", "No site between the atoms was calculated. Each relaxation kept its starting symmetry, so a lower form with less would have been missed. Zero-point motion and the entropy of vibrations are left out."], "caution": "The crystal's structure or ground state is in some doubt; see the notes after the results.", "structure": {"cell": {"a": 3.993}, "sites": [["Al", "4a", 0, 0, 0]], "relaxed_in": "r²SCAN", "starting_structure": "a measured one from the Crystallography Open Database"}, "values": {"replaces": "Al", "heat_of_solution_from_its_element_eV": -0.47, "heat_of_solution_at_saturation_eV": 0.97, "change_of_volume_Å3_per_solute_atom": 0.5, "strongest_binding_with_a_neighbouring_vacancy_eV": 0.2}, "ground_state": {"method": "r²SCAN", "program": "dft", "energy_above_hull_meV_per_atom": 0, "magnetic_order": "none"}, "notes_on_the_results": {"notes": ["Its heat of solution is −0.47 eV, counted from fcc Au (space group Fm-3m), so dissolving it gives off heat. At saturation the heat is 0.97 eV, with a chemical potential, counted from the element at 0 K, of −1.45 eV for Au, in equilibrium with solid AuAl₂ from the Materials Project. The higher that is, the less dissolves.", "Relaxing moves the nearest atoms: 12 Al by 0.01 Å outwards on average. By the cell's stress and the host's bulk modulus, each atom of Au would swell the crystal by 0.5 Å³, or 3% of a mean atom's volume. No moment was put on the solute.", "Its binding energy with a vacancy of Al at 2.82 Å is 0.20 eV, so they attract. There the Au moves 0.05 Å towards the empty site. That is counted from the solute and the vacancy in cells of their own, with every cell corrected for its strain.", "The remaining notes are on the crystal's structure and ground state.", "Learned potentials relaxed some other structures of this formula and put them higher, and DFT didn't calculate them, so one may still be lower."]}, "run_times": {"this_property": ["Choice of a supercell: 5 s on 16 vCPUs (Intel Xeon).", "r²SCAN single point, 3 runs (1 atom, 10,080 k-points): 21 to 46 s each on 4 vCPUs (Intel Xeon), summing to 1.8 min.", "r²SCAN single point, 3 runs (210 k-points): from 51 s (48 atoms) to 76 s (47 atoms) on 16 vCPUs, summing to 3.2 min.", "r²SCAN relaxation in a fixed cell, 6 runs (3×3×3 k-mesh): from 11 s (48 atoms, 3 steps) to 24 s (47 atoms, 4 steps) on 16 vCPUs, summing to 96 s.", "Together these used 86 vCPU-minutes.", "Its runs, timed or not, include those on the perfect crystal, but not any shared ones behind its elements' energies and its competing phases."]}}